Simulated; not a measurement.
{"formula": "Hf5Mn4Ga", "space_group": "P4/mmm", "property": "relaxed structure and formation energy", "method": {"name": "r²SCAN", "program": "our DFT code", "known_error": "On magnetic metals in our tests, it missed measured formation enthalpies by 0.08 eV per atom and volumes by 2% on average. Its competing phases and elements may have used any of our builds. Put on one zero, their energies agreed within 0.13 meV per atom in nine of ten, but about one magnetic run in fifty ended in another state."}, "notes": ["A learned potential took the relaxation's first steps, and DFT finished it. No distortion of lower symmetry was looked for, except any that an order of spins or orbitals brings, so the crystal may be unstable against one.", "The values with spin–orbit coupling rest on a further run, with no atom moved and the spins started along c. All the others leave it out. In our tests on six compounds, our DFT code and VASP differed by 0.01 eV per atom on average in the coupling's effect on the formation energy.", "The hull is built from a list of measured and predicted phases of these elements, in the same method. Most of those were relaxed by a learned potential and then loosely by DFT, which in a few left the potential's cell as it was.", "In our tests the cohesive energies of 22 transition metals missed by 0.4 eV per atom on average, and a compound carries its elements' errors in proportion.", "The states at the Fermi level are averaged over about 0.1 eV.", "A label such as Hf1 counts that element's sites, in the structure's order.", "The formation energy is relative to hcp Hf, antiferromagnetic δ-Mn (lower in r²SCAN than its usual form) and α-Ga.", "Our list of phases has no other structure of this formula, so none was compared.", "r²SCAN can give a metal moments that are too large, or that the real one lacks, and can choose the wrong order.", "r²SCAN's large moments on Mn made several metals' volumes over 5% too large in our tests."], "caution": "Some of these results are doubtful; see the notes after them.", "structure": {"cell": {"a": 3.216, "c": 16.252}, "sites": [["Hf", "1a", 0, 0, 0], ["Hf", "2g", 0, 0, 0.2087], ["Hf", "2g", 0, 0, 0.394], ["Mn", "2h", 0.5, 0.5, 0.1021], ["Mn", "2h", 0.5, 0.5, 0.3034], ["Ga", "1d", 0.5, 0.5, 0.5]], "relaxed_in": "r²SCAN", "before_relaxation": {"source": "a guess, made by putting other elements into a known structure and scaling its cell", "space_group": "P4/mmm", "cell": {"a": 3.221, "c": 15.646}, "sites": [["Hf", "1a", 0, 0, 0], ["Hf", "2g", 0, 0, 0.2005], ["Hf", "2g", 0, 0, 0.3956], ["Mn", "2h", 0.5, 0.5, 0.1007], ["Mn", "2h", 0.5, 0.5, 0.3037], ["Ga", "1d", 0.5, 0.5, 0.5]]}}, "values": {"formation_energy_eV_per_atom": -0.122, "energy_above_hull_meV_per_atom": 133, "cohesive_energy_eV_per_atom": 4.88, "band_gap_eV": 0.0, "states_at_fermi_level_per_eV_per_atom": 0.68, "unenhanced_sommerfeld_coefficient_mJ_per_K2_per_mol_of_atoms": 1.6, "density_g_per_cm3": 11.68, "volume_Å3_per_atom": 16.81, "magnetic_order": "antiferromagnetic", "kind_of_order_is_decided_in_this_method": true, "net_moment_μB_per_formula_unit": 0.0, "formation_energy_with_spin_orbit_eV_per_atom": -0.132, "band_gap_with_spin_orbit_eV": 0.0, "states_at_fermi_level_with_spin_orbit_per_eV_per_atom": 0.7, "dimensions_of_bonding": 3, "is_polar": false, "nearest_neighbours_Å": {"Hf–Mn": 2.71, "Hf–Ga": 2.85}, "neighbours": {"Hf1": "8 Mn at 2.82 Å and 6 Hf (4 at 3.22 and 2 at 3.39 Å)", "Hf2": "8 Mn (4 at 2.75 and 4 at 2.86 Å) and 6 Hf (1 at 3.01, 4 at 3.22 and 1 at 3.39 Å)", "Hf3": "4 Mn at 2.71 Å, 4 Ga at 2.85 Å and 6 Hf (1 at 3.01, 4 at 3.22 and 1 at 3.45 Å)", "Mn1": "8 Hf (4 at 2.82 and 4 at 2.86 Å) and 6 Mn (4 at 3.22, 1 at 3.27 and 1 at 3.32 Å)", "Mn2": "8 Hf (4 at 2.71 and 4 at 2.75 Å), 1 Ga at 3.20 Å and 5 Mn (4 at 3.22 and 1 at 3.27 Å)", "Ga": "8 Hf at 2.85 Å, 2 Mn at 3.20 Å and 4 Ga at 3.22 Å"}, "lowest_mixture_of_other_formulas": [{"formula": "HfMn2", "space_group": "P6_3/mmc", "share_of_atoms": 0.6, "formation_energy_eV_per_atom": -0.192, "structure_is_from": "the Materials Project"}, {"formula": "Hf2Ga", "space_group": "I4/mcm", "share_of_atoms": 0.3, "formation_energy_eV_per_atom": -0.466, "structure_is_from": "the Materials Project"}, {"formula": "Hf", "share_of_atoms": 0.1}], "energy_above_that_mixture_meV_per_atom": 133}, "notes_on_the_results": {"notes": ["Against the structure on which the magnetic orders were first compared, the lowest one's relaxation strains the crystal by up to 2.3% and shifts atoms by up to 0.10 Å."]}, "run_times": {"relaxation_and_ground_state": ["The learned potential PET-OMat, first guess at the structure, which DFT may not use (10 atoms): 8 s on 4 vCPUs (AMD EPYC).", "Our DFT code, r²SCAN single point, 3 runs (10 atoms, spin-polarised): from 30 s (256 k-points, light settings) to 2.2 min (50 k-points) on 4 vCPUs (AMD EPYC), summing to 3.3 min.", "Our DFT code, r²SCAN single point, 2 runs (20 atoms, 144 k-points, spin-polarised, light settings): 40 to 43 s each on 16 vCPUs (AMD EPYC).", "Our DFT code, r²SCAN relaxation, 4 runs (10 atoms, 256 k-points): from 11 s (6 steps) to 75 s (spin-polarised, 9 steps) on 16 vCPUs, summing to 2.3 min.", "Our DFT code, r²SCAN single point, 12 runs (10 atoms): from 8 s (288 k-points, light settings) to 40 s (484 k-points, spin-polarised) on 4 vCPUs (AMD EPYC), summing to 5.2 min.", "Our DFT code, r²SCAN single point, 9 runs (spin-polarised, light settings): from 16 s (20 atoms, 128 k-points) to 2.6 min (20 atoms, 144 k-points) on 16 vCPUs, summing to 6.6 min.", "Our DFT code, r²SCAN single point with band energies (10 atoms, 484 k-points, bands at 145 k-points, spin-polarised): 35 s on 16 vCPUs (AMD EPYC).", "Our DFT code, r²SCAN single point with density of states (10 atoms, 162 k-points, 1,296-point k-mesh for the density of states, spin-polarised): 27 s on 16 vCPUs (AMD EPYC).", "Our DFT code, r²SCAN+SOC single point with density of states (10 atoms, 162 k-points, 1,296-point k-mesh for the density of states): 64 s on 16 vCPUs (AMD EPYC).", "Together these used 3.9 vCPU-hours."]}}